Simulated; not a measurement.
{"formula": "MnSnS4", "space_group": "P2/m", "property": "infrared spectrum", "method": {"name": "r²SCAN+rVV10, from the harmonic vibrations at Γ and the Born charges, with those charges from Berry phases, and with the electronic permittivity in HSE06", "program": "dft", "known_error": "In our tests of r²SCAN on 200 measured infrared and Raman lines of 41 crystals, half of the frequencies were within 1.6% and nine in ten within 7%, soft ones worst, but no intensity was compared with a measurement; none of those tests was on a magnet."}, "notes": ["In our tests HSE06's electronic permittivity was 5% below the measured one in MnO, and 7 to 25% below PBEsol+U's in four oxides.", "By symmetry, the optical modes are 4Ag + 2Bg, seen in Raman spectra alone; and 3Au + 6Bu, seen in infrared spectra alone.", "Only a few kinds of bond are examined in naming a mode's motion, so it may also stretch others.", "The lines are at their harmonic, transverse frequencies. Stability away from Γ wasn't calculated. Intensities are areas, averaged over directions and for a mole of the formula as it's written. A relative one has the largest as 100, and is null where symmetry forbids the line. Brackets give the direction of the field that is absorbed. Only the main shares of the kinetic energy are given.", "The values leave out spin–orbit coupling.", "The remaining notes are on the crystal's structure and ground state.", "Without a U, the gap in r²SCAN+rVV10 of a compound with moments on an open d shell can be several times too narrow.", "r²SCAN+rVV10 can choose the wrong magnetic order, or give one to a crystal that really has none."], "structure": {"cell": {"a": 6.114, "b": 3.531, "c": 6.177, "beta": 108.67}, "sites": [["Mn", "1a", 0, 0, 0], ["Sn", "1e", 0.5, 0.5, 0], ["S", "2m", 0.2351, 0, 0.759], ["S", "2n", 0.2188, 0.5, 0.2292]], "relaxed_in": "r²SCAN+rVV10", "starting_structure": "a calculated one from the Alexandria database"}, "values": {"infrared_active_lines": 9, "strongest_line_cm-1": 246, "its_intensity_km_per_mol": 1107, "total_intensity_km_per_mol": 2599, "highest_polar_longitudinal_frequency_cm-1": 365, "lines": [{"frequency_cm-1": 102, "symmetry": "Bu (⊥ b)", "relative_intensity": 0, "raman_active": false, "kinetic_energy": "Sn 38%, Mn 33%, S 29%"}, {"frequency_cm-1": 113, "symmetry": "Au (∥ b)", "relative_intensity": 5, "raman_active": false, "kinetic_energy": "Sn 41%, S 32%, Mn 28%"}, {"frequency_cm-1": 169, "symmetry": "Bu (⊥ b)", "relative_intensity": 33, "raman_active": false, "kinetic_energy": "Sn 44%, S 43%"}, {"frequency_cm-1": 222, "symmetry": "Bg", "relative_intensity": null, "raman_active": true, "kinetic_energy": "S 100%", "motion": "stretches Sn–S"}, {"frequency_cm-1": 230, "symmetry": "Bg", "relative_intensity": null, "raman_active": true, "kinetic_energy": "S 100%"}, {"frequency_cm-1": 234, "symmetry": "Ag", "relative_intensity": null, "raman_active": true, "kinetic_energy": "S 100%", "motion": "stretches Mn–S"}, {"frequency_cm-1": 246, "symmetry": "Au (∥ b)", "relative_intensity": 100, "raman_active": false, "kinetic_energy": "Mn 53%, S 47%", "motion": "stretches Mn–S"}, {"frequency_cm-1": 250, "symmetry": "Ag", "relative_intensity": null, "raman_active": true, "kinetic_energy": "S 100%", "motion": "stretches Sn–S"}, {"frequency_cm-1": 262, "symmetry": "Au (∥ b)", "relative_intensity": 23, "raman_active": false, "kinetic_energy": "S 79%, Sn 20%", "motion": "stretches Sn–S"}, {"frequency_cm-1": 267, "symmetry": "Bu (⊥ b)", "relative_intensity": 58, "raman_active": false, "kinetic_energy": "S 62%, Mn 28%", "motion": "stretches Mn–S and Sn–S"}, {"frequency_cm-1": 296, "symmetry": "Ag", "relative_intensity": null, "raman_active": true, "kinetic_energy": "S 100%", "motion": "stretches Mn–S"}, {"frequency_cm-1": 298, "symmetry": "Bu (⊥ b)", "relative_intensity": 12, "raman_active": false, "kinetic_energy": "S 74%, Mn 21%", "motion": "stretches Sn–S"}, {"frequency_cm-1": 328, "symmetry": "Ag", "relative_intensity": null, "raman_active": true, "kinetic_energy": "S 100%", "motion": "stretches Sn–S"}, {"frequency_cm-1": 334, "symmetry": "Bu (⊥ b)", "relative_intensity": 0, "raman_active": false, "kinetic_energy": "S 56%, Mn 31%", "motion": "stretches Mn–S and Sn–S"}, {"frequency_cm-1": 360, "symmetry": "Bu (⊥ b)", "relative_intensity": 4, "raman_active": false, "kinetic_energy": "S 51%, Mn 39%", "motion": "stretches Mn–S"}]}, "ground_state": {"method": "r²SCAN+rVV10", "program": "dft", "energy_above_hull_meV_per_atom": 50, "magnetic_order": "antiferromagnetic"}, "notes_on_the_results": {"notes": ["The Born charges, as means over directions and each element's atoms, are 2.81 for Mn, 4.02 for Sn and −1.71 for S. A line's dipole needn't follow from the mean Born charges, since their principal values run from 0.57 to 5.18 for Mn, from 1.01 to 6.50 for Sn and from −3.05 to −0.36 for S."]}, "run_times": {"this_property": ["r²SCAN+rVV10 finite-difference Γ-point phonons with their ground state (12 atoms, 100 k-points, spin-polarised): 87 s on 16 vCPUs (AMD EPYC).", "r²SCAN+rVV10 single point with Berry-phase polarisation, 13 runs (12 atoms, 264 k-points, spin-polarised): 8 to 48 s each on 16 vCPUs, summing to 4.2 min.", "HSE06 single point (12 atoms, 30 k-points, spin-polarised): 19 s on 16 vCPUs (AMD EPYC).", "HSE06 DFPT permittivity and Born charges with their ground state (12 atoms, 30 k-points, further k-points of its own for the field's response, spin-polarised): 3.9 min on 32 vCPUs (AMD EPYC).", "Together these used 3.7 vCPU-hours."]}}